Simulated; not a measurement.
{"formula": "Ag2CdSiTe3S", "space_group": "Cm", "property": "second-order optical susceptibility", "method": {"name": "r²SCAN perturbation theory to third order, for the electrons at low frequency with the ions held, on the structure from r²SCAN+rVV10", "program": "The DFT code, with our own scripts for the figures over directions", "known_error": "In our tests on CdTe, ZnGeP₂, GaAs and ZnO, whose gaps in r²SCAN are under 1.5 eV, the largest entries were 1.2, 1.2, 1.35 and 3.2 times those measured with infrared light (ZnO's by Zu et al., arXiv:2304.14532), and a smaller entry was far rougher."}, "notes": ["The response has local fields but no excitons, and keeps r²SCAN's own gap, which is about 0.8 eV on its k-mesh, though a mesh can miss the band edges.", "d is half of χ⁽²⁾, in Voigt's notation with x along a, y along b and z normal to both. Symmetry, and Kleinman's at low frequency, gives the entries that aren't listed, and all change sign in the inverted crystal.", "A powder's d is Kurtz and Perry's root mean square over orientations, which ignores phase matching. The largest d is a size, without its sign.", "The values leave out spin–orbit coupling.", "The remaining notes are on the crystal's structure and ground state.", "r²SCAN+rVV10 puts Cu's and Ag's filled d levels too high, so such a compound's gap is typically 0.6 to 1.1 eV too narrow, and can close."], "structure": {"cell": {"a": 8.512, "b": 8.705, "c": 7.389, "beta": 124}, "sites": [["Ag", "4b", 0, 0.221, 0], ["Cd", "2a", 0.5042, 0, 0.465], ["Si", "2a", 0.0198, 0, 0.4628], ["Te", "2a", 0.6597, 0, 0.2077], ["Te", "4b", 0.1175, 0.2275, 0.7153], ["S", "2a", 0.1288, 0, 0.2621]], "relaxed_in": "r²SCAN+rVV10", "starting_structure": "a calculated one from the Open Quantum Materials Database"}, "values": {"powder_d_pm_per_V": 79.3, "largest_d_with_pump_and_harmonic_polarised_alike_pm_per_V": 140, "light_polarised_for_that_d": "at θ = 56° from z and φ = 0° from x", "d_pm_per_V": {"d32": 85.7, "d11": -76.3, "d31": -52.4, "d13": -48.3, "d33": 8.15, "d12": -4.45}, "refractive_indices_for_light_polarised": {"at θ = 72° from z and φ = 180° from x": 2.8, "along b": 2.945, "at θ = 18° from z and φ = 0° from x": 2.95}, "miller_ratio_pm_per_V": 0.195}, "ground_state": {"method": "r²SCAN+rVV10", "program": "dft", "energy_above_hull_meV_per_atom": 63, "magnetic_order": "none"}, "notes_on_the_results": {"notes": ["Miller's ratio is the powder's d over the cube of the mean linear susceptibility. The run bounds its own numerical error at 0.13 pm/V in an entry of d."]}, "run_times": {"this_property": ["r²SCAN DFPT Raman tensors and χ⁽²⁾ with their ground state (8 atoms, 48 k-points, 294-point k-mesh for the density and further k-points of its own for the field's response): 16 min on 16 vCPUs (AMD EPYC)."]}}